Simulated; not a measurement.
{"formula": "Li4Ba", "space_group": "P6_3/mmc", "property": "Bader charges", "method": {"name": "r²SCAN, with Bader's analysis of the density", "program": "our DFT code", "known_error": "In our tests on over 100 crystals, our DFT code's and VASP's mean charges of an element differed by 0.01 e in the median, and by about 0.3 e at most, in perchlorates, where our DFT code's match a calculation with all the electrons."}, "notes": ["Sites are numbered by element in the order of the structure's list, and are given only where an element's atoms differ by 0.05 e or more.", "A Bader charge is not an oxidation state: in a salt it's usually smaller, and in an alloy it also counts how the atoms share the space.", "Our own script averages the atoms' charges, and gives any maximum of the density on a bond between two like atoms of a non-metal or metalloid to those atoms.", "Electrons between the atoms, as in an electride, count as an atom's unless the density has a maximum there."], "structure": {"cell": {"a": 10.892, "c": 8.993}, "sites": [["Li", "2a", 0, 0, 0], ["Li", "4f", "1/3", "2/3", 0.0858], ["Li", "6h", 0.9008, 0.8016, 0.25], ["Li", "12k", 0.163, 0.326, 0.0664], ["Ba", "6h", 0.5277, 0.0554, 0.25]], "relaxed_in": "r²SCAN", "starting_structure": "a measured one from the Crystallography Open Database"}, "values": {"mean_charges_e": {"Li": 0.81, "Ba": 0.81}, "charges_of_unlike_sites_e": {"Li1": 0.82, "Li2": 0.76, "Li3": 0.82, "Li4": 0.82}, "mean_basin_volumes_Å3": {"Li": 5.6, "Ba": 44.5}, "electrons_outside_the_atoms_per_formula_unit": 4.05}, "ground_state": {"method": "r²SCAN", "program": "our DFT code", "energy_above_hull_meV_per_atom": 0, "magnetic_order": "none"}, "notes_on_the_results": {"notes": ["The density has maxima away from the nuclei, whose 4.05 electrons per formula unit belong to no atom.", "The basins leave out 57% of the cell, where the density is under 0.001 electrons per bohr³ or belongs to no atom."]}, "run_times": {"this_property": ["Our DFT code, r²SCAN single point with Bader charges (30 atoms, 150 k-points): 31 s on 16 vCPUs (AMD EPYC)."]}}